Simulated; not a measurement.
{"case": "C in place of N at the interface of Pt(311) on GaN(10-10)", "method": "The results below are calculated by density functional theory, and not measured. Each follows the name of its functional. The learned potential PET-MAD relaxed 84 starting structures. From its lowest and displacements of the best, r²SCAN in our DFT code (PAW, 500 eV, Gaussian smearing of 0.1 eV) relaxed 18 to 0.02 eV/Å on a shifted 4×3 k-mesh, and gave the listed sites' values on 7×5. The slab has a dipole correction. Its two ends are held, at the distance that PET-MAD's relaxation or else the clean cell gave, unless r²SCAN's stress across it was over 0.3 GPa and so reset that. HSE06, also in our DFT code, ran on the whole cell at r²SCAN's structures. Its value is its difference from r²SCAN on 2×2, added to r²SCAN's. Taking that on 2×2 with another shift instead moves the energies and shifts that are given by up to 0.03 eV. For 4 of HSE06's sites our DFT code warned that a state with a gap or unpaired electrons might lie lower, which wasn't pursued. Band edges are the bulk crystal's in the same functional, placed in the cell by the potential at its atoms. A site has spin only where a moment is given. Nothing has spin–orbit coupling.", "check_against_measurements": "Too few measurements were found to check this method on compounds: r²SCAN missed 5 measured shifts of the barrier, all but one by hydrogen at an unknown density, by 0.06 eV (root mean square), against 0.14 eV for guessing no change. At contacts on Si and Ge the same method failed its checks of both segregation energies and shifts. No measurement tested a segregation or partition energy at a contact on a compound, which site is lowest, the barriers themselves, or any value in HSE06 or at the lower density.", "numerical_checks": "In 24 cases at contacts, r²SCAN single points in VASP came within 0.08 eV of our DFT code's for one segregation energy each and any shift, and a finer k-mesh moved those by up to 0.04 eV. A longer search found no lower site for that energy but for a form of Se in Si that only a dense sheet can take. A slab thinner by a fifth moved four dopants' energies at one contact by up to 0.07 eV from the semiconductor's interior and 0.13 eV from the metal's.", "limits": "This is one ordered interface at 0 K, with one dopant atom in each cell. It has no steps, dislocations, vacancies, clusters or second phases, which can dominate a real sample, and nothing tests whether so much of the dopant would dissolve.", "interface": "Calculated figures here are r²SCAN's, unless another method is named. Pt (fcc, space group Fm-3m, with a = 3.94 Å before straining) is laid with its (311) face on GaN(10-10), and its [1 −2 −1] direction along the semiconductor's [1 −2 1 0]. The semiconductor has r²SCAN's own lattice, and the contact is strained to fit it, by −1.1% along that direction and −2.8% across it. That leaves it under a mean compression of 3.6 GPa, which a relaxed film lacks. That stress raises a dopant's energy inside the contact by about 0.11 eV for each 5 Å³ that it adds, and does the opposite for one that shrinks the crystal. This orientation was picked because it fits a small cell, and needn't be the one in which a real film grows. The GaN ends in a plane of 3 Ga and 3 N. The next plane has 1 Pt, and the one over it 4 Pt. At the interface, 1 Pt lies off the contact's own sites, and is counted with it. The bonds from the semiconductor to the contact, up to 1.2 times the sum of the covalent radii, are 4 Ga–Pt of 2.41 to 2.87 Å and 3 N–Pt of 2.08 to 2.10 Å. The contact lacks 1 Pt, whose site 2.3 Å over the boundary is empty. The slab has 23 Å of the semiconductor under 15 Å of the contact. The contact's far face is held on the strained crystal's sites, and is bare. Hydrogen closes every bond of the semiconductor's far face. The learned potential PET-MAD searched over where the contact begins and how the two lie, with single atoms of Pt added or removed, and r²SCAN relaxed 10 of its lowest structures. The lowest of those was taken. Short anneals with that potential then found no lower arrangement of the same atoms. The search may have missed a lower structure, and kept only abrupt ones, so any mixing or further reaction of the two crystals is left out. The structure wasn't compared with a measured one.", "definitions": "The segregation energy is that of the cell with C on the lowest site found at the interface, less that with it on the lowest found in one side's interior, both in place of N. It is negative where the dopant prefers the interface, which reaches from about 4.0 Å under the boundary to 4.1 Å over it. The boundary is the height at which GaN, below, meets Pt. The energies in sites count from that lowest site at the interface. Every cell is neutral and has one dopant, so in an interior too the dopants form a sheet. Its carriers can pass to the other side, 1 to 2 nm away, so that reference isn't a bulk crystal's at a set Fermi level. The shift is the doped cell's barrier for electrons less the clean cell's, from the electrostatic potential at the deep atoms of each side, so that it includes any band bending in the first 1 to 2 nm. The barrier for holes changes by as much the other way. A barrier lies between the Fermi level and a band edge of bulk GaN, and is negative where the Fermi level is in that band. It wasn't tried in place of Ga or Pt or as an interstitial, where it may lie lower.", "warnings": ["HSE06 had a coarse k-mesh here, on which other contacts' shifts were up to about 0.1 eV off.", "There is no value at a lower density, so how far the results are from a lone dopant's is untested.", "Some of these results are doubtful; see the notes after them."], "dopant_density_in_1e14_per_cm2": 2.02, "segregation_energy_eV": {"from the interior of GaN": {"r2SCAN": -1.6, "HSE06": null}}, "electron_barrier_shift_eV": {"r2SCAN": 0.12, "HSE06": 0.2}, "lowest_site_at_the_interface": {"relaxed_in": "r2SCAN", "place": "the first atomic layer of GaN", "sort": "in place of N", "height_over_the_boundary_A": -0.9, "neighbours": "1 Pt at 1.96 Å and 3 Ga at 2.00 to 2.01 Å", "replaces_atom": 94}, "barriers_eV": {"r2SCAN": {"clean": {"for electrons": 1.44, "for holes": 0.92}, "doped": {"for electrons": 1.56, "for holes": 0.8}}, "HSE06": {"clean": {"for electrons": 1.94, "for holes": 1.25}, "doped": {"for electrons": 2.14, "for holes": 1.05}}}, "sites": [{"relaxed_in": "r2SCAN", "place": "the interior of GaN", "sort": "in place of N", "height_over_the_boundary_A": -12.9, "neighbours": "4 Ga at 1.94 to 1.97 Å", "replaces_atom": 56, "moment_muB": {"r2SCAN": 0.5}, "counts_as_the_interface": false, "energy_eV": {"r2SCAN": 1.6, "HSE06": null}, "raises_the_upper_ends_levels_against_the_lowers_by_eV": {"r2SCAN": -0.82}}, {"relaxed_in": "r2SCAN", "place": "the sixth atomic layer of GaN", "sort": "in place of N", "height_over_the_boundary_A": -7.4, "neighbours": "4 Ga at 1.94 to 1.97 Å", "replaces_atom": 64, "moment_muB": {"r2SCAN": 0.5}, "counts_as_the_interface": false, "energy_eV": {"r2SCAN": 1.52}, "raises_the_upper_ends_levels_against_the_lowers_by_eV": {"r2SCAN": -0.79}}, {"relaxed_in": "r2SCAN", "place": "the third atomic layer of GaN", "sort": "in place of N", "height_over_the_boundary_A": -3.6, "neighbours": "4 Ga at 1.94 to 1.97 Å", "replaces_atom": 110, "counts_as_the_interface": true, "energy_eV": {"r2SCAN": 1.15, "HSE06": 1.26}, "electron_barrier_shift_eV": {"r2SCAN": 0.68, "HSE06": 0.95}}, {"relaxed_in": "r2SCAN", "place": "the first atomic layer of GaN", "sort": "in place of N", "height_over_the_boundary_A": -0.9, "neighbours": "3 Ga at 1.97 to 1.98 Å and 1 Pt at 2.00 Å", "replaces_atom": 104, "counts_as_the_interface": true, "energy_eV": {"r2SCAN": 0.12, "HSE06": -0.07}, "electron_barrier_shift_eV": {"r2SCAN": 0.06, "HSE06": 0.12}}, {"relaxed_in": "r2SCAN", "place": "the first atomic layer of GaN", "sort": "in place of N", "height_over_the_boundary_A": -0.9, "neighbours": "1 Pt at 1.96 Å and 3 Ga at 2.00 to 2.01 Å", "replaces_atom": 94, "counts_as_the_interface": true, "energy_eV": {"r2SCAN": 0.0, "HSE06": 0.0}, "electron_barrier_shift_eV": {"r2SCAN": 0.12, "HSE06": 0.2}}, {"relaxed_in": "r2SCAN", "place": "the first atomic layer of GaN", "sort": "in place of N", "height_over_the_boundary_A": -0.8, "neighbours": "1 Pt at 1.96 Å and 3 Ga at 1.98 to 2.01 Å", "replaces_atom": 114, "counts_as_the_interface": true, "energy_eV": {"r2SCAN": 0.14}, "electron_barrier_shift_eV": {"r2SCAN": 0.1}}, {"relaxed_in": "r2SCAN", "place": "the first atomic layer of GaN", "sort": "in place of N", "height_over_the_boundary_A": -0.5, "neighbours": "2 Pt at 1.98 to 2.17 Å and 2 Ga at 2.02 to 2.04 Å", "replaces_atom": 94, "moved_off_that_site_A": 0.9, "counts_as_the_interface": true, "energy_eV": {"r2SCAN": 0.21}, "electron_barrier_shift_eV": {"r2SCAN": -0.16}}], "change_in_an_electrons_potential_energy": {"about": "In r²SCAN, with the dopant on that lowest site: the median over the other atoms in slices of 4 Å, against the deep atoms of GaN.", "height_over_the_boundary_A": [-24, -22, -18, -14, -10, -6, -2, 2, 6, 10, 14], "eV": [0.0, 0.0, 0.0, 0.0, 0.0, 0.0, -0.01, -0.1, -0.12, -0.12, -0.12]}, "why_null": ["For HSE06's segregation energy from GaN and an energy in sites: the metal took on a moment far from the dopant, which the clean cell wasn't allowed."], "structures": {"about": "Cartesian positions in Å, both relaxed in r²SCAN. The doped one has the lowest site at the interface, and began from PET-MAD's relaxed structure. Atoms count from 1.", "cell": [[3.1829, 5.1839, 0.0], [-6.3657, 5.1839, 0.0], [0.0, 0.0, 54.2164]], "boundary_z": 32.01, "held_atoms": [1, 2, 3, 4, 17, 18, 19, 20, 33, 34, 35, 36, 49, 50, 51, 52, 53, 54, 141, 142, 149, 150, 157, 158, 165, 166], "clean": ["Ga 0.003 0.055 7.989", "N -3.180 8.450 8.123", "Ga -4.771 7.757 9.000", "N -4.771 5.823 8.976", "Ga -4.773 5.187 10.806", "N -1.590 8.416 10.818", "Ga -3.182 7.775 11.741", "N -3.182 5.823 11.734", "Ga -3.183 5.186 13.571", "N -3.183 3.232 13.575", "Ga -1.592 7.777 14.494", "N -1.592 5.824 14.492", "Ga -1.594 5.186 16.330", "N -1.594 3.233 16.331", "Ga -3.186 2.594 17.249", "N -0.002 5.825 17.249", "Ga 0.003 5.239 7.989", "N 0.003 3.266 8.123", "Ga -1.588 2.573 9.001", "N 1.595 5.823 8.976", "Ga 1.593 5.187 10.806", "N 1.593 3.232 10.818", "Ga 0.001 2.591 11.741", "N 0.001 0.639 11.734", "Ga -6.366 5.186 13.571", "N -3.183 8.416 13.575", "Ga -4.775 7.777 14.494", "N -4.775 5.824 14.492", "Ga -4.776 5.186 16.330", "N -1.594 8.417 16.331", "Ga -3.185 7.778 17.250", "N -3.185 5.825 17.249", "Ga -3.180 5.239 7.989", "N -3.180 3.266 8.123", "Ga -1.588 7.757 9.000", "N -1.588 5.823 8.976", "Ga -1.590 5.187 10.806", "N -1.590 3.232 10.818", "Ga -3.182 2.591 11.741", "N 0.001 5.823 11.734", "Ga 0.000 5.186 13.571", "N -0.001 3.233 13.575", "Ga -1.592 2.593 14.494", "N 1.591 5.824 14.492", "Ga 1.589 5.186 16.330", "N 1.589 3.233 16.331", "Ga -0.002 2.594 17.249", "N -0.002 0.641 17.249", "H 0.003 0.512 6.500", "H -3.180 8.093 7.168", "H 0.004 5.696 6.500", "H 0.003 2.909 7.168", "H -3.180 5.697 6.500", "H -3.180 2.909 7.168", "Ga -0.004 5.186 19.086", "N -0.004 3.233 19.086", "Ga -1.596 2.594 20.004", "N 1.587 5.825 20.005", "Ga 1.585 5.186 21.843", "N 1.585 3.233 21.843", "Ga -0.008 2.594 22.761", "N -0.009 0.641 22.765", "Ga 3.170 5.188 24.605", "N -3.191 8.418 24.598", "Ga -3.187 5.186 19.088", "N -3.187 3.233 19.087", "Ga -1.595 7.779 20.006", "N -1.595 5.826 20.006", "Ga -1.596 5.187 21.843", "N -1.597 3.234 21.841", "Ga -3.186 2.595 22.762", "N -0.005 5.826 22.762", "Ga -0.007 5.187 24.600", "N -0.011 3.234 24.596", "Ga -6.369 5.186 19.087", "N -3.187 8.417 19.087", "Ga -4.779 7.778 20.006", "N -4.778 5.825 20.008", "Ga -4.780 5.187 21.847", "N -1.596 8.418 21.845", "Ga -3.189 7.779 22.761", "N -3.186 5.826 22.764", "Ga -3.186 5.187 24.603", "N -3.184 3.234 24.599", "Ga 1.579 2.598 25.512", "N -4.782 5.829 25.510", "Ga -4.785 5.186 27.345", "N -1.593 8.418 27.337", "Ga -3.191 7.770 28.231", "N -3.190 5.826 28.246", "Ga -3.184 5.212 30.094", "N -3.186 3.259 30.089", "Ga -1.627 7.899 31.062", "N -1.657 5.940 31.061", "Ga -1.595 2.595 25.527", "N 1.576 5.827 25.530", "Ga 1.567 5.197 27.377", "N 1.577 3.245 27.344", "Ga 0.008 2.612 28.294", "N -0.010 0.662 28.254", "Ga -3.205 10.353 30.075", "N -3.207 8.422 30.034", "Ga -4.743 7.758 31.079", "N -4.803 5.825 30.945", "Ga -1.595 7.776 25.508", "N -1.592 5.822 25.527", "Ga -1.588 5.181 27.370", "N -1.593 3.229 27.372", "Ga -0.017 7.768 28.272", "N -0.019 5.814 28.350", "Ga -0.033 5.197 30.253", "N 0.025 3.252 30.167", "Ga -1.600 2.587 30.979", "N 1.622 5.834 31.016", "Pt 2.011 5.573 33.048", "Pt 0.577 2.207 34.222", "Pt 2.153 4.237 35.492", "Pt -5.792 6.114 36.656", "Pt -4.216 8.026 37.919", "Pt -1.785 3.054 33.333", "Pt -0.183 4.943 34.361", "Pt -1.847 1.635 35.580", "Pt -0.261 3.526 36.775", "Pt 1.338 5.441 37.948", "Pt -2.341 5.676 33.024", "Pt -1.047 7.704 34.253", "Pt -2.661 4.301 35.515", "Pt -1.091 6.170 36.737", "Pt -2.664 2.859 37.962", "Pt -4.751 4.704 32.700", "Pt -3.456 6.788 35.441", "Pt -1.843 8.773 36.655", "Pt -3.439 5.450 37.940", "Pt -3.514 8.194 33.199", "Pt -5.812 4.751 39.122", "Pt -4.232 6.637 40.386", "Pt -2.640 8.533 41.590", "Pt -4.232 5.237 42.849", "Pt -2.639 7.140 44.046", "Pt -4.255 3.844 45.312", "Pt -2.698 5.725 46.494", "Pt -1.103 7.622 47.716", "Pt -0.257 2.157 39.173", "Pt 1.342 4.051 40.374", "Pt -0.246 0.752 41.588", "Pt 1.346 2.649 42.826", "Pt -3.428 9.728 44.034", "Pt -5.047 6.437 45.300", "Pt -3.494 8.317 46.494", "Pt -5.081 5.030 47.716", "Pt -1.063 4.747 39.201", "Pt 0.533 6.641 40.410", "Pt -1.051 3.346 41.629", "Pt 0.549 5.241 42.846", "Pt -1.037 1.950 44.044", "Pt 0.526 3.844 45.300", "Pt 2.076 5.725 46.494", "Pt 0.489 2.438 47.716", "Pt -1.850 7.338 39.165", "Pt -3.448 4.044 40.408", "Pt -1.849 5.941 41.624", "Pt -0.257 7.830 42.865", "Pt -1.843 4.544 44.053", "Pt -0.274 6.433 45.310", "Pt -1.902 3.133 46.494", "Pt -0.307 5.030 47.716"], "doped": ["Ga 0.003 0.055 7.949", "N -3.180 8.450 8.083", "Ga -4.771 7.757 8.961", "N -4.771 5.823 8.936", "Ga -4.767 5.187 10.767", "N -1.584 8.416 10.779", "Ga -3.175 7.775 11.703", "N -3.175 5.822 11.696", "Ga -3.172 5.185 13.533", "N -3.171 3.232 13.537", "Ga -1.580 7.776 14.457", "N -1.580 5.823 14.455", "Ga -1.577 5.185 16.294", "N -1.576 3.231 16.294", "Ga -3.167 2.592 17.214", "N 0.015 5.823 17.213", "Ga 0.003 5.239 7.949", "N 0.003 3.266 8.083", "Ga -1.588 2.573 8.961", "N 1.595 5.823 8.936", "Ga 1.599 5.187 10.767", "N 1.599 3.232 10.779", "Ga 0.008 2.591 11.703", "N 0.008 0.639 11.696", "Ga -6.355 5.185 13.534", "N -3.171 8.415 13.537", "Ga -4.762 7.776 14.457", "N -4.763 5.823 14.455", "Ga -4.759 5.185 16.294", "N -1.576 8.415 16.294", "Ga -3.167 7.776 17.214", "N -3.168 5.823 17.214", "Ga -3.180 5.239 7.949", "N -3.180 3.266 8.083", "Ga -1.588 7.757 8.961", "N -1.588 5.823 8.936", "Ga -1.584 5.187 10.767", "N -1.584 3.232 10.779", "Ga -3.175 2.591 11.703", "N 0.008 5.822 11.696", "Ga 0.011 5.185 13.534", "N 0.012 3.232 13.537", "Ga -1.580 2.592 14.457", "N 1.603 5.823 14.455", "Ga 1.606 5.185 16.294", "N 1.607 3.231 16.294", "Ga 0.016 2.592 17.213", "N 0.015 0.639 17.214", "H 0.003 0.512 6.461", "H -3.180 8.093 7.128", "H 0.004 5.696 6.461", "H 0.003 2.909 7.128", "H -3.180 5.697 6.461", "H -3.180 2.909 7.128", "Ga 0.019 5.184 19.051", "N 0.019 3.231 19.051", "Ga -1.572 2.592 19.970", "N 1.610 5.823 19.971", "Ga 1.614 5.183 21.808", "N 1.614 3.230 21.808", "Ga 0.022 2.591 22.725", "N 0.021 0.638 22.729", "Ga 3.205 5.184 24.568", "N -3.156 8.414 24.563", "Ga -3.164 5.185 19.052", "N -3.164 3.231 19.051", "Ga -1.571 7.777 19.972", "N -1.572 5.823 19.971", "Ga -1.568 5.185 21.809", "N -1.568 3.232 21.806", "Ga -3.156 2.593 22.728", "N 0.024 5.824 22.728", "Ga 0.027 5.184 24.566", "N 0.025 3.232 24.561", "Ga -6.347 5.184 19.052", "N -3.163 8.415 19.052", "Ga -4.755 7.776 19.971", "N -4.755 5.822 19.973", "Ga -4.751 5.184 21.812", "N -1.567 8.415 21.810", "Ga -3.159 7.776 22.726", "N -3.158 5.823 22.731", "Ga -3.152 5.184 24.571", "N -3.150 3.231 24.566", "Ga 1.614 2.594 25.477", "N -4.749 5.825 25.477", "Ga -4.749 5.183 27.311", "N -1.555 8.415 27.305", "Ga -3.154 7.773 28.200", "N -3.155 5.831 28.209", "Ga -3.148 5.211 30.055", "N -3.135 3.265 30.034", "Ga -1.571 7.932 31.017", "C -1.599 5.933 31.115", "Ga -1.559 2.593 25.491", "N 1.613 5.824 25.493", "Ga 1.609 5.192 27.338", "N 1.615 3.241 27.309", "Ga 0.048 2.607 28.259", "N 0.029 0.658 28.226", "Ga -3.170 10.357 30.051", "N -3.175 8.433 30.006", "Ga -4.699 7.740 31.049", "N -4.774 5.804 30.939", "Ga -1.561 7.772 25.474", "N -1.557 5.819 25.495", "Ga -1.549 5.179 27.341", "N -1.552 3.226 27.335", "Ga 0.026 7.759 28.231", "N 0.030 5.806 28.309", "Ga 0.025 5.188 30.216", "N 0.077 3.233 30.135", "Ga -1.561 2.601 30.950", "N 1.673 5.844 31.008", "Pt 1.969 5.617 33.046", "Pt 0.547 2.239 34.186", "Pt 2.109 4.248 35.485", "Pt -5.825 6.135 36.639", "Pt -4.249 8.042 37.921", "Pt -1.842 3.081 33.313", "Pt -0.224 4.947 34.399", "Pt -1.876 1.658 35.570", "Pt -0.297 3.537 36.783", "Pt 1.310 5.457 37.940", "Pt -2.259 5.713 32.942", "Pt -1.089 7.712 34.302", "Pt -2.712 4.315 35.535", "Pt -1.136 6.185 36.753", "Pt -2.697 2.871 37.971", "Pt -4.654 4.675 32.697", "Pt -3.508 6.793 35.421", "Pt -1.894 8.791 36.668", "Pt -3.481 5.467 37.949", "Pt -3.512 8.258 33.187", "Pt -5.842 4.767 39.123", "Pt -4.259 6.648 40.394", "Pt -2.661 8.544 41.596", "Pt -4.247 5.245 42.856", "Pt -2.650 7.145 44.048", "Pt -4.261 3.845 45.314", "Pt -2.698 5.725 46.494", "Pt -1.103 7.622 47.716", "Pt -0.280 2.169 39.173", "Pt 1.320 4.063 40.374", "Pt -0.265 0.763 41.589", "Pt 1.330 2.657 42.830", "Pt -3.440 9.733 44.035", "Pt -5.054 6.439 45.303", "Pt -3.494 8.317 46.494", "Pt -5.081 5.030 47.716", "Pt -1.094 4.760 39.206", "Pt 0.509 6.654 40.402", "Pt -1.070 3.356 41.628", "Pt 0.537 5.250 42.839", "Pt -1.047 1.956 44.043", "Pt 0.521 3.847 45.299", "Pt 2.076 5.725 46.494", "Pt 0.489 2.438 47.716", "Pt -1.885 7.353 39.172", "Pt -3.476 4.056 40.417", "Pt -1.868 5.952 41.629", "Pt -0.271 7.837 42.867", "Pt -1.852 4.549 44.053", "Pt -0.276 6.436 45.307", "Pt -1.902 3.133 46.494", "Pt -0.307 5.030 47.716"]}, "notes_on_the_results": {"warnings": ["HSE06 puts another of the sites 0.07 eV under r²SCAN's lowest, which the main values keep."]}, "run_times": ["r²SCAN relaxation in our DFT code, 20 runs (166 atoms): 519 to 1,168 s each on 16 vCPUs (AMD EPYC).", "search of the dopant's sites with the learned potential PET-MAD (166 atoms): 498 s on 16 vCPUs (AMD EPYC).", "r²SCAN single point in our DFT code, 20 runs (166 atoms): 91 to 1,358 s each on 16 vCPUs (AMD EPYC).", "r²SCAN relaxation in our DFT code, 2 runs (166 atoms): 836 to 891 s each on 32 vCPUs (AMD EPYC).", "run in our DFT code that needed a larger machine, 4 runs (166 atoms): 507 to 1,822 s each on 32 vCPUs (AMD EPYC).", "r²SCAN single point in our DFT code, 2 runs (166 atoms): 2,314 to 2,552 s each on 60 vCPUs (Intel Xeon).", "HSE06 single point in our DFT code, 8 runs (166 atoms): 207 to 295 s each on 32 vCPUs (AMD EPYC).", "HSE06 single point in our DFT code, 3 runs (166 atoms): 870 to 1,333 s each on 60 vCPUs (AMD EPYC, Intel Xeon).", "r²SCAN band edges of a bulk crystal in our DFT code, 2 runs (4 atoms): 7 to 9 s each on 16 vCPUs (AMD EPYC).", "HSE06 band edges of a bulk crystal in our DFT code (4 atoms): 11 s on 16 vCPUs (AMD EPYC)."]}